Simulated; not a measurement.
{"formula": "Cs2UO2F4", "space_group": "C2/m", "property": "spin–orbit splittings at the band edges", "method": {"name": "r²SCAN with spin–orbit coupling", "program": "dft", "known_error": "In our tests on 11 semiconductors with no atom heavier than tellurium, r²SCAN's split-off energies were typically 5% under the measured ones (in Carrier and Wei, arXiv:cond-mat/0403409), while its gaps are usually too narrow, and its spin splittings have had only one test against measurement (Sakano et al., arXiv:1205.3005)."}, "notes": ["The bands, and so the gap, were made self-consistent with spin–orbit coupling, with no atom moved.", "The crystal has an inversion, which with time reversal keeps every level twofold, so no band's spins are split.", "Coordinates of k are in the reciprocal axes of the conventional cell.", "The remaining notes are on the crystal's structure and ground state.", "Where empty 5f levels set the gap, that in r²SCAN can be far narrower than a hybrid functional's, and we haven't tested it against measurement.", "With spin–orbit coupling a gap in r²SCAN is usually too narrow, so it needn't be nearer the real one than the gap without."], "structure": {"cell": {"a": 11.098, "b": 6.678, "c": 4.981, "beta": 91.66}, "sites": [["Cs", "4i", 0.3361, 0, 0.6966], ["U", "2a", 0, 0, 0], ["O", "4i", 0.1317, 0, 0.2252], ["F", "8j", 0.0856, 0.2438, 0.7776]], "relaxed_in": "r²SCAN", "starting_structure": "a calculated one, made by putting other elements into a structure from the Materials Project or the Crystallography Open Database and relaxing it with the learned potential PET-OMat"}, "values": {"r²SCAN_gap_without_the_coupling_eV": 2.89, "r²SCAN_gap_with_the_coupling_eV": 2.61, "valence_top_at": "zone-boundary point k = (1, 0, 0)", "conduction_bottom_at": "near k = (0, 0.56, 0.5)", "valence_spin_splitting_meV": 0, "valence_spin_splitting_coefficient_α_eV_Å": 0, "conduction_spin_splitting_meV": 0, "conduction_spin_splitting_coefficient_α_eV_Å": 0}, "ground_state": {"method": "r²SCAN", "program": "dft", "energy_above_hull_meV_per_atom": 0, "magnetic_order": "none"}, "notes_on_the_results": {"notes": ["Without the coupling, the valence edge at the zone-boundary point k = (1, 0, 0) has three levels within 1.03 eV. With it, the second pair of levels there lies 903 meV lower than the first, and the third 1.39 eV lower. The closest fit to one threefold level has a split-off energy of 640 meV. That doesn't count as a value, since levels so far apart may be unrelated, and fit by chance.", "Without the coupling, the conduction edge isn't a threefold level that lies clear of the other bands, so it gets no split-off energy."]}, "run_times": {"this_property": ["r²SCAN+SOC single point with band energies (9 atoms, 48 k-points, with a search for the band edges over many further k-points): 7 s on 16 vCPUs (AMD EPYC)."]}}